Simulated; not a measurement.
{"formula": "SrBiO3", "space_group": "C2/c", "property": "self-trapping of a carrier as a small polaron", "of": {"carrier": "electron"}, "method": {"name": "r²SCAN supercell at one k-point, searched from several distortions in PBEsol, with the carrier's self-interaction avoided by taking its energy from an orbital of the distorted, neutral cell and its forces from a run with a twentieth of it, and corrected for the cell's size", "program": "VASP 6.6.1, with our DFT code for the permittivities, and pydefect 0.10.1 for the correction", "known_error": "In 34 cases in oxides and halides, of which only three were free holes, it agreed with measurement on whether a carrier traps itself."}, "notes": ["The values leave out spin–orbit coupling."], "caution": "Some of these results are doubtful; see the notes after them.", "structure": {"cell": {"a": 10.582, "b": 6.047, "c": 10.328, "beta": 109.21}, "sites": [["Sr", "8f", 0.1371, 0.2038, 0.6311], ["Bi", "4c", 0.25, 0.25, 0], ["Bi", "4e", 0, 0.276, 0.25], ["O", "8f", 0.0786, 0.2313, 0.0647], ["O", "8f", 0.1523, 0.4587, 0.8309], ["O", "8f", 0.1759, 0.027, 0.3736]], "relaxed_in": "r²SCAN", "starting_structure": "a calculated one from the Alexandria database"}, "values": {"trapping_energy_eV": null}, "ground_state": {"method": "r²SCAN", "program": "our DFT code", "energy_above_hull_meV_per_atom": 14, "magnetic_order": "none"}, "notes_on_the_results": {"notes": ["The supercell has 60 atoms, and its images lie 10.3 Å apart. In that cell, at one mean-value k-point, away from Γ, VASP relaxed three starting distortions with PBEsol. In r²SCAN, at that k-point, the undistorted cell's lowest empty orbital is 59% on O and 40% on Bi, counting only what lies within spheres about the atoms, which would miss much of it if it is s-like. The electron's level is the energy of the lowest empty orbital of the distorted, neutral cell.", "Self-trapping energy: not settled, since from one starting structure its level reached the other band edge, which a semilocal gap puts too near, and the method can't follow it there.", "No starting structure that finished left the electron localised.", "The remaining notes are on the crystal's structure and ground state.", "The crystal lies 14 meV per atom above another structure of this formula, a measured one (COD 1008815) in space group P2_1/c.", "At its size, the gap in r²SCAN is typically 20 to 40% too narrow, by our tests, and can be under half the real one."]}, "run_times": {"this_property": ["Our DFT code, r²SCAN single point (20 atoms, 32 k-points): 10 s on 4 vCPUs (AMD EPYC).", "Our DFT code, r²SCAN DFPT Γ-point phonons, permittivity and Born charges with their ground state (20 atoms, 72 k-points, further k-points of its own for the field's response): 2.0 min on 16 vCPUs (AMD EPYC)."]}}